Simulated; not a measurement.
{"formula": "NiFeSnO4", "space_group": "Imma", "property": "effective masses", "method": {"name": "r²SCAN+U without spin–orbit coupling or phonons, as the bare bands' conductivity masses, averaged over each edge's carriers at 300 K", "program": "The DFT code and BoltzTraP2 26.3.1"}, "notes": ["A carrier's mass is the harmonic mean over directions.", "The distance to the next band is the least at one k-point, among the states within 0.1 eV of the edge.", "The moments are held in their order, which a real crystal may have lost at 300 K. Another order, even of nearly the same energy, can halve or double a heavy mass.", "These masses can depend strongly on the U, and with the same U two codes differed by a quarter in one of our tests. Real carriers in such a crystal may hop as small polarons, which are left out.", "The remaining notes are on the crystal's structure and ground state.", "In our tests on oxides, the gap in r²SCAN with a U missed measured ones by 0.5 eV on average, and was about as often too wide as too narrow.", "r²SCAN+U can choose the wrong magnetic order, or give one to a crystal that really has none."], "caution": "Some of these results are doubtful; see the notes after them.", "values": {"electron_mass_mₑ": 0.33, "electron_masses_by_direction_mₑ": {"along b": 0.31, "along c": 0.34, "along a": 0.34}, "electron_density_of_states_mass_mₑ": 0.32, "effective_density_of_conduction_states_at_300_K_per_cm3": 4.6e+18, "distance_to_the_next_conduction_band_of_its_spin_eV": 1.48, "hole_mass_mₑ": 12, "hole_masses_by_direction_mₑ": {"along b": 6.8, "along a": 15, "along c": 22}, "hole_density_of_states_mass_mₑ": 13, "effective_density_of_valence_states_at_300_K_per_cm3": 1.1e+21, "distance_to_the_next_valence_band_of_its_spin_eV": 0.0}, "structure": {"cell": {"a": 6.05, "b": 6.284, "c": 8.577}, "sites": [["Ni", "4c", 0.25, 0.25, 0.25], ["Fe", "4e", 0, 0.25, 0.6476], ["Sn", "4a", 0, 0, 0], ["O", "8h", 0, 0.0232, 0.2378], ["O", "8i", 0.229, 0.25, 0.0049]], "relaxed_in": "r²SCAN+U (U = 2.4 eV on Ni and 2.5 eV on Fe)", "starting_structure": "a calculated one from the Alexandria database"}, "ground_state": {"method": "r²SCAN+U", "program": "dft", "energy_above_hull_meV_per_atom": 34, "magnetic_order": "antiferromagnetic"}, "notes_on_the_results": {"notes": ["The magnetic cell is twice as large as the crystal's primitive cell. That folds the bands, so the next band can be the same one, brought from another wavevector.", "The remaining notes are on the crystal's structure and ground state.", "The lowest calculated mixture of competing phases rests on the fitted energy of Ni, with which that metal's compounds are usually off by 0.1 eV for each of its atoms, and seldom by over 0.3. Alloys and other metal-rich compounds of Ni are left out in r²SCAN+U, and one of them might lower the mixture."], "on_the_method": {"known_error": "We have no test on magnets or on bands as narrow as its holes', whose masses depend strongly on the functional and the U, and whose real carriers often hop as small polarons."}}, "run_times": {"this_property": ["r²SCAN+U single point with band energies, 7 runs (28 atoms, 108 k-points, spin-polarised): from 19 s (bands at 1 k-point) to 2.2 min (bands at 320 k-points) on 16 vCPUs (AMD EPYC), summing to 7.4 min.", "BoltzTraP2, band interpolation and Boltzmann transport (28 atoms, 6 bands, 343 irreducible k-points): 10 s on 4 vCPUs (Intel Xeon).", "Together these used 2.0 vCPU-hours."]}}